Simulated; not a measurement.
{"material": "amorphous P₁₁Ge₆Te₈₃", "family": "selector and phase-change alloys", "design": {"base": "Te", "second": "Ge", "second_percent": 6, "third": "P", "third_percent": 11, "fourth": null, "fourth_percent": 0}, "nominal_atomic_percent": {"Ge": 6.0, "P": 11.0, "Te": 83.0}, "method": "One cell of this glass, which learned potentials quenched from the melt and DFT then relaxed. One cell's values scatter about the glass's. The melts were cooled under a load, which was chosen to bring six trial glasses near their measured densities. So fast a quench leaves more disorder than a real glass has, and the composition may really crystallise or unmix. VASP then calculated the cells in r²SCAN+rVV10 at one k-point, without spin. A cell counts as relaxed if no force is over 0.15 eV/Å. A learned potential proposes how the ions follow a strain or a field, and directions in which it slides are pinned. That can leave one cell's modulus a fifth too high. The moduli are Voigt's averages, an upper bound. Neighbours are counted within 0.4 Å of the sum of their covalent radii but not across four-membered rings, and their means are over the atoms. The mean bond length averages each kind of bond's median. The formation energy is from the elements' crystals and molecules, whose runs had their own cutoff and k-meshes, with no correction. The electrons' responses are plain r²SCAN's. The spectrum is of independent electrons on a finer mesh, with the empty bands raised by HSE06's shift. Tauc's line is fitted where α is 100,000 to 400,000 per cm. The index is at 1550 nm, from that spectrum alone. The index leaves out the defects' absorption, below the Tauc gap or under 0.25 eV in r²SCAN. A nearly gapless cell's index can be a fifth from the others'.", "check_against_measurements": {"summary": "Against measurements on chalcogenide films and glasses, this method's mean error, and its root-mean-square error in a change, were: density 3% low and 4% (32 cases, and 1 with no value); Young's modulus 14% low and 20% (32 cases); index 7% high and 11% (18 cases); dielectric constant κ 4% high and 24% (8 cases, and 2 with no value); Tauc gap 22% low and 29% (27 cases). Over amorphous materials of all sorts, they were 1% high and 2% for 50 bond lengths, and 1% high and 13% for 53 coordination numbers. Between like materials the Tauc gap did no better than predicting no change. There were too few cases to judge dielectric constant κ. No formation energy or thermal conductivity was compared.", "properties": {"density": {"bar": "met", "least_change_taken_as_resolved": "10%"}, "Young's modulus": {"bar": "missed, with an error in a change of 20%, against a bar of 13% and 44% for predicting no change", "least_change_taken_as_resolved": "22%"}, "refractive index": {"bar": "missed, with an error in a change of 11%, against a bar of 3.5% and 22% for predicting no change", "least_change_taken_as_resolved": "13%"}, "mean bond length": {"bar": "missed, with an error in a change of 2.7% among films, against a bar of 2% and 22% for predicting no change", "least_change_taken_as_resolved": "4%"}, "mean coordination number": {"bar": "missed, with an error in a change of 13% (15% among films), against a bar of 10% and 69% for predicting no change", "least_change_taken_as_resolved": "17%"}}, "failed": {"Tauc gap, between like materials": "an error in a change of 29%, against a bar of 9% and 24% for predicting no change"}}, "atoms_in_the_cell": {"Ge": 6, "P": 10, "Te": 81}, "density_g_per_cm3": 5.525, "youngs_modulus_gpa": 21.443, "mean_coordination": 2.433, "mean_bond_length_angstrom": 2.737, "formation_energy_ev_per_atom": 0.126, "refractive_index": 4.582, "tauc_gap_ev": 0.573, "bulk_modulus_gpa": 16.404, "shear_modulus_gpa": 8.362, "hse06_gap_between_levels_at_gamma_ev": 0.283, "failures": ["It gave no response to a field. Its gap in r²SCAN is under 0.25 eV, which is too narrow for a finite field."], "structure_from_the_learned_potential": {"cubic_cell_side_angstrom": 14.687, "positions_angstrom": {"Ge": [[2.027, 8.437, 7.784], [0.649, 10.028, 14.201], [13.358, 13.049, 1.463], [6.128, 0.506, 8.932], [4.738, 11.681, 11.12], [14.091, 11.113, 6.316]], "P": [[12.783, 9.446, 7.378], [9.013, 1.593, 2.95], [10.036, 3.525, 3.252], [10.506, 2.214, 5.994], [12.714, 2.012, 5.858], [12.328, 1.159, 3.811], [10.26, 0.584, 4.491], [4.16, 7.764, 11.075], [12.136, 3.073, 2.661], [5.128, 5.942, 10.236]], "Te": [[0.132, 14.519, 3.062], [4.591, 13.449, 7.595], [14.108, 4.448, 11.514], [7.275, 8.93, 12.349], [5.919, 9.687, 2.262], [3.465, 6.104, 7.09], [11.135, 12.819, 7.99], [13.388, 1.098, 13.367], [13.137, 10.431, 11.03], [12.853, 7.091, 11.392], [0.374, 2.926, 0.909], [8.032, 8.446, 3.687], [8.446, 1.037, 13.918], [1.548, 10.063, 11.735], [11.439, 6.749, 8.978], [14.146, 1.544, 8.725], [1.287, 11.454, 8.041], [7.207, 12.591, 10.786], [9.276, 12.394, 2.595], [12.096, 3.182, 9.802], [6.793, 13.627, 3.099], [7.026, 4.848, 4.243], [14.576, 7.219, 2.218], [5.184, 5.142, 2.162], [5.539, 2.857, 7.59], [4.537, 1.149, 0.919], [10.339, 10.969, 10.904], [0.844, 1.681, 11.153], [11.514, 0.072, 0.743], [2.821, 13.541, 11.054], [10.836, 9.578, 5.781], [6.484, 8.71, 6.15], [0.249, 12.626, 14.104], [9.759, 7.724, 11.69], [4.64, 11.125, 13.688], [0.331, 10.452, 3.932], [14.537, 5.515, 14.564], [11.909, 6.677, 2.861], [3.714, 7.3, 3.941], [11.855, 14.534, 11.339], [12.882, 13.371, 5.915], [10.178, 6.904, 5.644], [5.636, 4.786, 12.454], [13.036, 4.329, 4.703], [13.214, 8.558, 14.291], [3.89, 8.015, 13.963], [1.994, 14.57, 7.259], [2.54, 2.536, 6.547], [8.171, 3.732, 8.425], [2.914, 9.681, 5.453], [2.387, 9.175, 1.353], [12.456, 10.938, 2.625], [9.79, 1.448, 8.309], [2.482, 2.021, 13.944], [8.554, 11.164, 0.181], [1.458, 5.652, 4.115], [8.147, 1.885, 11.333], [9.258, 4.793, 11.822], [7.327, 11.278, 8.184], [9.723, 8.524, 1.032], [7.21, 7.601, 0.094], [7.102, 2.106, 4.629], [3.229, 2.295, 3.805], [3.801, 14.264, 4.151], [3.206, 5.189, 13.741], [4.712, 0.85, 11.243], [13.668, 5.497, 7.813], [2.44, 13.342, 1.881], [5.407, 11.487, 4.366], [8.683, 12.975, 6.501], [9.138, 4.901, 1.356], [2.976, 4.835, 9.537], [6.588, 13.243, 13.904], [13.827, 12.897, 9.906], [6.649, 2.97, 0.592], [8.053, 7.01, 7.602], [10.622, 12.671, 13.128], [1.667, 7.285, 10.778], [10.92, 4.347, 13.958], [4.631, 9.599, 9.393], [14.351, 7.749, 6.254]]}}, "structure_relaxed_by_dft": {"cubic_cell_side_angstrom": 14.934, "positions_angstrom": {"Ge": [[1.908, 8.43, 7.967], [0.752, 10.324, 14.426], [13.585, 13.229, 1.351], [6.198, 0.586, 8.998], [4.906, 11.834, 11.088], [14.303, 11.254, 6.379]], "P": [[13.005, 9.625, 7.518], [9.086, 1.856, 3.208], [10.117, 3.808, 3.434], [10.737, 2.519, 6.152], [12.915, 2.031, 5.869], [12.337, 1.191, 3.88], [10.291, 0.834, 4.745], [4.192, 7.945, 11.266], [12.149, 3.158, 2.749], [5.241, 6.106, 10.552]], "Te": [[0.011, 14.709, 3.061], [4.712, 13.809, 7.609], [14.422, 4.54, 11.572], [7.31, 9.736, 12.745], [6.079, 9.836, 2.361], [3.558, 6.351, 7.23], [11.169, 13.212, 7.926], [13.497, 1.02, 13.504], [13.743, 10.434, 11.248], [12.599, 6.735, 11.995], [0.348, 2.937, 0.817], [8.333, 8.677, 3.614], [8.435, 1.064, 14.385], [1.655, 10.215, 11.961], [11.469, 6.986, 9.357], [14.456, 1.381, 8.88], [1.323, 11.764, 8.024], [7.38, 12.615, 10.698], [9.421, 12.75, 2.742], [12.426, 3.107, 9.991], [6.936, 13.937, 3.21], [6.943, 5.04, 4.484], [14.892, 7.368, 2.072], [5.227, 5.232, 2.286], [5.431, 2.962, 7.803], [4.341, 1.309, 0.982], [10.772, 10.972, 10.808], [0.837, 1.486, 11.35], [11.635, 14.805, 0.569], [3.001, 13.719, 11.232], [11.085, 9.72, 5.849], [6.783, 8.617, 6.112], [0.276, 12.911, 14.257], [9.922, 8.594, 11.863], [4.905, 11.255, 13.671], [0.36, 10.46, 4.04], [14.732, 5.483, 14.75], [12.197, 6.754, 2.765], [3.656, 7.619, 4.189], [12.166, 14.497, 11.456], [12.95, 13.403, 5.797], [10.618, 7.029, 5.432], [5.682, 4.972, 12.78], [13.376, 4.284, 4.655], [13.516, 8.855, 14.534], [3.889, 8.192, 14.237], [2.047, 14.731, 7.416], [2.728, 2.513, 6.757], [8.337, 3.785, 8.99], [2.858, 9.897, 5.79], [2.493, 9.512, 1.36], [12.823, 11.011, 2.474], [10.028, 1.621, 8.43], [2.489, 2.179, 14.06], [8.652, 11.644, 0.261], [1.451, 5.89, 4.109], [8.205, 1.956, 11.681], [9.787, 4.288, 12.077], [7.605, 11.06, 8.285], [9.888, 8.939, 0.958], [7.558, 7.817, 14.8], [7.217, 2.326, 4.95], [3.259, 2.307, 3.961], [3.818, 14.495, 4.173], [3.274, 5.393, 14.105], [4.848, 0.821, 11.372], [13.476, 5.562, 8.104], [2.354, 13.557, 1.97], [5.629, 11.738, 4.347], [8.696, 12.994, 6.625], [9.213, 4.985, 1.385], [3.167, 4.97, 9.697], [6.699, 13.761, 14.076], [14.183, 12.919, 10.04], [6.556, 3.098, 0.829], [8.454, 6.846, 7.43], [10.84, 12.677, 13.285], [1.776, 7.239, 10.983], [10.982, 3.75, 14.5], [4.723, 9.666, 9.453], [14.416, 7.783, 6.471]]}}, "run_times": ["melt and quench on a learned NEP in LAMMPS, and an anneal on PET-MAD-S 1.6, 6 runs (97 to 104 atoms): 768 to 902 s each on 4 vCPUs (AMD EPYC).", "r²SCAN+rVV10 relaxation in VASP, 6 runs (97 to 104 atoms): 1,211 to 4,427 s each on 16 vCPUs (AMD EPYC, Intel Xeon).", "a step, with no result, 4 runs: 92 to 190 s each on 16 vCPUs (AMD EPYC, Intel Xeon).", "r²SCAN+rVV10 elastic constants in VASP, 6 runs (97 to 104 atoms): 1,507 to 2,444 s each on 16 vCPUs (AMD EPYC, Intel Xeon).", "HSE06 levels in VASP, 4 runs (97 to 104 atoms): 173 to 297 s each on 16 vCPUs (AMD EPYC).", "r²SCAN optical spectrum in VASP, 4 runs (97 to 104 atoms): 536 to 1,038 s each on 16 vCPUs (AMD EPYC)."]}